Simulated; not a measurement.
{"formula": "Tl3Mn2Cl2F5", "space_group": "I4/mmm", "property": "Bader charges", "method": {"name": "r²SCAN+U+rVV10 (U = 1.7 eV on Mn), with Bader's analysis of the density", "program": "our DFT code", "known_error": "In our tests on over 100 crystals, our DFT code's and VASP's mean charges of an element differed by 0.01 e in the median, and by about 0.3 e at most, in perchlorates, where our DFT code's match a calculation with all the electrons."}, "notes": ["Sites are numbered by element in the order of the structure's list, and are given only where an element's atoms differ by 0.05 e or more.", "A Bader charge is not an oxidation state: in a salt it's usually smaller, and in an alloy it also counts how the atoms share the space.", "Our own script averages the atoms' charges, and gives any maximum of the density on a bond between two like atoms of a non-metal or metalloid to those atoms.", "The values leave out spin–orbit coupling.", "The remaining notes are on the crystal's structure and ground state.", "In our tests on five chlorides and bromides, the gap in r²SCAN with a U was up to 1.5 eV too narrow. We have tested no fluoride, whose gap may be several eV too narrow.", "With spin–orbit coupling a gap in r²SCAN+U+rVV10 is usually too narrow, so it needn't be nearer the real one than the gap without.", "r²SCAN+U+rVV10 can choose the wrong magnetic order, or give one to a crystal that really has none."], "values": {"mean_charges_e": {"Tl": 0.81, "Mn": 1.62, "Cl": -0.72, "F": -0.84}, "charges_of_unlike_sites_e": {"Tl1": 0.88, "Tl2": 0.77}, "mean_basin_volumes_Å3": {"Tl": 26.1, "Mn": 10.0, "Cl": 28.1, "F": 13.6}}, "structure": {"cell": {"a": 4.31, "c": 23.944}, "sites": [["Tl", "2a", 0, 0, 0], ["Tl", "4e", 0, 0, 0.1712], ["Mn", "4e", 0, 0, 0.4133], ["Cl", "4e", 0, 0, 0.3062], ["F", "2b", 0, 0, 0.5], ["F", "8g", 0, 0.5, 0.0846]], "relaxed_in": "r²SCAN+U+rVV10 (U = 1.7 eV on Mn)", "starting_structure": "a calculated one from the Alexandria database"}, "ground_state": {"method": "r²SCAN+U+rVV10", "program": "our DFT code", "energy_above_hull_meV_per_atom": 17, "magnetic_order": "antiferromagnetic"}, "run_times": {"this_property": ["Our DFT code, r²SCAN+U+rVV10 single point with Bader charges (24 atoms, 100 k-points, spin-polarised): 61 s on 16 vCPUs (Intel Xeon)."]}}